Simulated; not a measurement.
{"step": "BH* → B* + H*", "face": "Ru(10-11)", "about": "Part of a network of reactions for the thermal atomic layer deposition of Ru on itself. The slab was cut from the crystal at rev-vdW-DF2's lattice (a = 2.711, c = 4.276 Å), and is 6.5 Å thick, with its lowest 50% of atoms held. In rev-vdW-DF2 its surface energy is 10% above that of the lowest face that was tried, (0001). In rev-vdW-DF2's tests of this slab with Cl, CO and an adatom, a finer k-mesh than the energies' moved an energy of adsorption by up to 0.02 eV (1.0%), a wider cell (where the site was the same) by 0.008 eV (0.4%), and more held layers by 0.09 eV (4.8%), where the percentages are of those energies' mean size.", "method": "Plane-wave PAW DFT in our DFT code. rev-vdW-DF2 made the structures and vibrations, from starts that learned potentials proposed, and r²SCAN+rVV10, optB88-vdW and RPBE are single points on those structures. optB88-vdW is close kin to rev-vdW-DF2, so their agreement shows little, and RPBE has no dispersion, so it binds large fragments too weakly. A star marks what is adsorbed. Each fragment is alone in its cell on a clean face, where a film that grows is crowded and rough. Energies are electronic, with no zero-point energy unless they say so. The slab is Ru56, with its lowest 28 atoms held, in a cell of 0.93 nm² by 22.5 Å, with a dipole correction. Its k-mesh is 2×2 shifted for structures and 3×3 for energies, which are extrapolated from a Gaussian smearing of 0.2 eV. Each energy had a search for lower electronic states. rev-vdW-DF2's also tested for a magnet, and the other methods have spin only where it found one. Wavenumbers are with the slab held still, so by the reduced mass the stretch of a bond to one of its atoms is too low, by up to about half where that atom is much the lighter. Reactants and products are each at their lowest found, and apart, from runs that aren't among those timed here. Atoms count as bonded within 1.22 times the sum of their covalent radii plus 0.1 Å, and hollows of different stacking aren't told apart.", "search": "The learned potential PET-MAD began 18 scans and 40 guesses with the bonds half made, and refined the lowest, which it also tried at 24 other places. Another learned potential climbed from 32 copies of the lowest tops. DFT tried 4 of the lowest paths, and a lower one may exist. Moves between sites and conformers are taken to be faster than the step. One calculator jumped between all these structures, which is the likely cause of any warning on its trajectory's energy.", "known_errors": ["Against 15 barriers of small molecules on Ru, Rh, Ir and NiAl, derived from measurements (three are those of functionals that match molecular beams, one of them RPBE), the mean absolute error was 0.41 eV (46% of the mean size) in rev-vdW-DF2, 0.50 (55%) in r²SCAN+rVV10, 0.35 (39%) in optB88-vdW and 0.16 (18%) in RPBE. On average rev-vdW-DF2 put the 7 from the gas 0.56 eV (77%) too low, the 5 splittings on the surface 0.29 eV (31%) too low and the 3 recombinations 0.28 eV (22%) too high. In rev-vdW-DF2, 29 differences between them of over 0.2 eV (0.87 on average) were 58% off, and 86% had the right sign. So rev-vdW-DF2 missed our pass mark (0.2 eV and 25%, with differences under 50% off and 85% right in sign). RPBE met it. Trends between faces are barely tested. No measured case had a halogen, a precursor or a large ligand, or was on Mo or a silicide.", "A random 162 steps were searched again on PET-MAD alone, about three times as hard and from another seed. In rev-vdW-DF2 its top was over 0.1 eV lower (about 14% of a typical barrier) in 24, and that much higher in 11. Only 10 of the lower ones were converged saddles that lead to the products, and those were at most 0.5 eV lower.", "As a test of the program alone, VASP made r²SCAN+rVV10 single points on the same structures for 1099 steps of smaller fragments without spin. Its barriers differed from our DFT code's by a mean 0.004 eV (0.6% of their mean size), and by at most 0.03."], "outcome": "The top is a saddle that was converged on DFT's forces, with a negative curvature along its mode. DFT relaxations from its two sides gave the structures before and after it. Those could stop at 0.05 eV/Å, so either may be a shelf and no true minimum.", "top_above_the_reactants_eV": {"rev-vdW-DF2": 0.09, "r²SCAN+rVV10": 0.0, "optB88-vdW": 0.19, "RPBE": 0.18, "range": "0.19 eV, 165% of their mean size (0.19 eV without RPBE)"}, "reaction_energy_eV": {"rev-vdW-DF2": -0.46, "r²SCAN+rVV10": -0.6, "optB88-vdW": -0.36, "RPBE": -0.37, "range": "0.24 eV, 54% of their mean size (0.24 eV without RPBE)", "signs": "agree"}, "rates": {"about": "By transition-state theory, at kT/h over the highest in free energy of the top and the two sides, with no tunnelling, diffusion or count of equivalent paths. Where two fragments meet, a constant is per site, and is to be multiplied by both coverages. The adsorbate's atoms vibrate harmonically on a rigid slab, with imaginary modes and those under 50 cm⁻¹ raised to that, which understates the entropy of what is loosely bound.", "°C": [200, 300, 400], "forward": {"rev-vdW-DF2_zero_point_change_to_the_top_eV": -0.06, "rev-vdW-DF2_prefactor_over_the_top_at_300_°C_per_s": "4.6e+12", "log10_rate_constant_per_s": {"rev-vdW-DF2": [12.3, 12.4, 12.4], "r²SCAN+rVV10": [13.0, 13.1, 13.1], "optB88-vdW": [11.2, 11.4, 11.6], "RPBE": [11.3, 11.6, 11.7], "range": [1.8, 1.7, 1.5], "range_without_RPBE": [1.8, 1.7, 1.5]}}, "backward": {"rev-vdW-DF2_zero_point_change_to_the_top_eV": -0.04, "rev-vdW-DF2_prefactor_over_the_top_at_300_°C_per_s": "9.9e+12", "log10_rate_constant_per_s": {"rev-vdW-DF2": [7.5, 8.5, 9.2], "r²SCAN+rVV10": [6.7, 8.0, 8.8], "optB88-vdW": [7.4, 8.4, 9.2], "RPBE": [7.5, 8.5, 9.2], "range": [0.8, 0.5, 0.4], "range_without_RPBE": [0.8, 0.5, 0.4]}}}, "in_rev-vdW-DF2": {"apart": {"BH*": "B to 4 Ru", "B*": "B to 5 Ru", "H*": "H to 3 Ru"}, "along_the_path": {"before": {"eV_against_the_top_on_the_structures_mesh": -0.05, "parting_B1–H2_Å": 1.39, "bonded": "B to 5 Ru; H to 2 Ru"}, "top": {"eV_against_the_top_on_the_structures_mesh": 0.0, "parting_B1–H2_Å": 1.7, "bonded": "B to 5 Ru; H to 2 Ru"}, "after": {"eV_against_the_top_on_the_structures_mesh": -0.43, "parting_B1–H2_Å": 2.93, "bonded": "B to 5 Ru; H to 2 Ru"}}, "at_the_top": {"bonds_to_the_slab_Å": {"B1–Ru(s)": [2.06, 2.08, 2.1, 2.11, 2.53], "H2–Ru(s)": [1.83, 1.85]}, "bader_charge_e": -0.22, "bader_charges_e": {"B1": -0.05, "H2": -0.17}, "work_function_eV": {"clean": 5.2, "with_it": 5.24}, "d_band_centre_of_the_bonded_atoms_when_clean_eV": -1.47, "largest_move_of_a_slab_atom_Å": 0.11, "wavenumbers_cm-1": "539i 370 550 561 858 1229", "structure_Å": "B1 0.00 0.00 0.59; H2 0.09 1.61 1.12; Ru(s) -0.25 0.03 -1.93; Ru(s) 1.34 1.42 -0.21; Ru(s) 1.35 -1.35 -0.24; Ru(s) -1.42 -1.40 0.05; Ru(s) -1.42 1.46 0.08"}}, "run_times": ["a search for a fragment's poses with the learned potential PET-MAD (58 atoms): 87 s on 16 vCPUs (AMD EPYC).", "a search for a step's saddles with the learned potential PET-MAD (58 atoms): 407 s on 16 vCPUs (Intel Xeon).", "rev-vdW-DF2 search for a saddle and its ends in our DFT code, with the learned potential PET-MAD choosing the steps, 2 runs (58 atoms): 221 to 1,262 s each on 16 vCPUs (AMD EPYC, Intel Xeon).", "rev-vdW-DF2 relaxation of a slab in our DFT code (56 atoms): 27 s on 16 vCPUs (AMD EPYC).", "rev-vdW-DF2 single point on a slab in our DFT code, with a search for lower electronic states, 3 runs (56 to 58 atoms): 19 to 264 s each on 16 vCPUs (AMD EPYC).", "r²SCAN+rVV10 single point on a slab in our DFT code, with a search for lower electronic states, 2 runs (56 to 58 atoms): 134 to 254 s each on 16 vCPUs (AMD EPYC, Intel Xeon).", "optB88-vdW single point on a slab in our DFT code, with a search for lower electronic states, 2 runs (56 to 58 atoms): 45 to 73 s each on 16 vCPUs (AMD EPYC, Intel Xeon).", "RPBE single point on a slab in our DFT code, with a search for lower electronic states, 2 runs (56 to 58 atoms): 28 to 65 s each on 16 vCPUs (AMD EPYC, Intel Xeon).", "searches for saddles and their ends with a learned potential, and not DFT (58 atoms): 17 s on one shared H100.", "rev-vdW-DF2 force constants of an adsorbate by finite differences in our DFT code (58 atoms): 108 s on 16 vCPUs (AMD EPYC)."]}